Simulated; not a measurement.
{"material": "amorphous SiO₂/largely crystalline HfO₂ with an oxide layer of 50% Nd and 50% U, at 3.6×10¹⁴ cations/cm²", "family": "thinner and thicker dipole layers between amorphous silica and largely crystalline hafnia", "design": {"dopant": "U", "codopant": "Nd", "share": 50, "cations": 4}, "added_cations_1e14_per_cm2": {"Nd": 1.81, "U": 1.81}, "method": "Learned potentials made this structure. NEP89 quenched the two films, and PET-MAD relaxed them, and then, with every mass set to 25 u, melted the middle of the stack at 5000 K, held it at 3200 K for 4.5 ps, cooled it to 1400 K in 9 ps and then to 100 K, and relaxed it. r²SCAN in our DFT code at 500 eV (PAW, Γ point, dipole correction) then relaxed it for up to 12 steps, towards 0.12 eV/Å. Atoms tagged 0 stayed where the potentials put them, and those tagged 2 moved as one body. The undoped stacks' and crystalline oxides' values were calculated beforehand in our DFT code, with the same PAW files. A threshold shift is the vacuum step of a blank, which is the same stack with a layer of HfO₂, less this stack's. The learned potential is poor for open 4f shells, so it melted La in place of Nd, and only the DFT relaxation tells the two apart. There Nd is trivalent, with its 4f electrons held in the core, so their levels are left out of the gap. The blank's layer has as many cations as this one. What HSE06 adds to the blank is taken from a blank with eight. No cell was tested for whether bonds still join the silica to the hafnia.", "check_against_measurements": "At this dose the method failed its check. With La, Al and Y, mean shifts from the blank were 0.165 V off, where predicting no shift gives 0.166, though the three came out in the measured order. From the stack with no layer, which wasn't the check's zero, they were 0.05 V off. The measured values were interpolated or scaled from other doses, and the other elements and quantities are unchecked at this one. No measured shift was compared for Nd. No measured shift was compared for U.", "limits": "There is no silicon channel, gate metal or fixed charge, and the layer was put at the interface by hand. The potentials have no explicit long-range electrostatics. PET-MAD's energies favour large dipoles more than r²SCAN's do, so it probably exaggerates differences between layers. The slab's free faces can set its gap. The melt's height is fixed by an assumed volume for each oxide, which the added thickness mostly repeats.", "note": "This is one small glass. Its step scatters from glass to glass by 0.6 to 1.2 V, depending on the layer, so only the mean of many is a prediction. A state's shares are as our DFT code divides it among the atoms, and another division would give other shares.", "caution": "Some of these results are doubtful; see the notes after them.", "zero_of_the_shifts": "The blank only adds HfO₂ to HfO₂, which should shift nothing, yet its vacuum step lies 0.21 ± 0.05 V from that of the stack with no layer, for an unknown cause. So the zero of these shifts is unsure by about that much, and those from the blank were mostly more negative than the measured ones.", "threshold_shift_of_all_cells_V": {"mean": -0.228, "standard_error": 0.063, "cells": 125, "mean_from_the_stack_with_no_layer": -0.016}, "r2SCAN": {"vacuum_step_hafnia_less_silica_eV": -1.348, "slab_gap_eV": 1.358, "highest_filled_state_shares": {"Si": 0.0, "O": 0.96, "Hf": 0.04, "Nd": 0.0, "U": 0.0}, "lowest_empty_state_shares": {"Si": 0.0, "O": 0.1, "Hf": 0.0, "Nd": 0.0, "U": 0.9}, "threshold_shift_V": 0.337, "largest_force_left_eV_per_angstrom": 0.876, "dopants": {"Nd": {"effective_coordination_number": 5.85, "oxygen_bond_angstrom": 2.447, "share_of_its_oxygens_on_Si": 0.55, "share_of_its_oxygens_on_Hf": 0.64}, "U": {"effective_coordination_number": 5.33, "oxygen_bond_angstrom": 2.069, "share_of_its_oxygens_on_Si": 0.64, "share_of_its_oxygens_on_Hf": 0.27}}, "Si_O_Si_bridges": 41, "oxygens_on_one_Si": 14, "O_O_bonds": 0}, "structure_from_the_learned_potentials": {"cell_angstrom": [10.5, 10.5, 28.0], "elements": "Si O Si Si Si O O O O Si O O Si O O O O O Si O O Si O O Si Si O Si O Si O O O O Si O O Si O Si O O O Si Si O Si Si Si O Si O O O Si O O O O O O O O Si O O O O O Si O O Hf O Hf O O O O O O Hf O O O Hf Hf O Hf O O Hf Hf Hf O O Hf O Hf O O Hf Hf Hf O Hf O O O Hf O O Hf Hf Hf O O O O O O Hf O O Hf O O O O O O O O O O Hf O O Hf Hf O O O O O O O Nd O U Nd O O U O O O", "tags": "0000100111000100000111001101100111011011100001101100001110011011110010002212121222122121222221112111211221222211221221211221112222211111121111111111111111111", "positions_angstrom": [[8.664, 9.329, 6.118], [10.185, 8.838, 6.057], [7.684, 6.596, 5.971], [7.259, 2.282, 8.397], [0.442, 0.131, 11.419], [2.057, 10.131, 6.039], [5.978, 1.662, 7.603], [3.206, 5.787, 12.36], [4.537, 8.832, 12.171], [2.796, 2.365, 8.969], [9.453, 3.037, 5.124], [3.985, 9.291, 7.514], [4.941, 5.082, 6.144], [0.532, 7.6, 10.486], [10.035, 4.465, 7.373], [1.264, 8.725, 8.102], [8.048, 9.364, 7.638], [1.68, 3.224, 8.17], [7.469, 8.053, 8.437], [4.888, 1.059, 11.311], [3.203, 7.907, 9.578], [3.595, 1.942, 11.704], [6.226, 5.941, 5.628], [8.746, 0.332, 5.507], [5.238, 4.377, 9.054], [4.552, 4.983, 11.854], [8.416, 2.32, 7.281], [8.843, 1.955, 10.932], [4.169, 3.18, 9.08], [5.539, 1.998, 6.057], [4.389, 0.881, 5.787], [3.328, 1.634, 15.734], [4.98, 5.345, 10.316], [7.773, 1.562, 9.757], [3.386, 0.126, 6.828], [2.474, 1.941, 10.517], [0.541, 4.97, 9.809], [2.026, 5.938, 5.991], [0.572, 0.466, 12.966], [5.365, 10.033, 11.336], [6.734, 3.751, 8.918], [6.88, 1.986, 5.134], [7.811, 8.13, 5.369], [4.512, 8.522, 8.815], [0.859, 4.606, 8.287], [9.164, 3.549, 10.901], [10.389, 4.546, 11.219], [1.22, 8.806, 6.481], [2.03, 5.053, 13.282], [5.857, 5.094, 12.746], [9.922, 4.499, 5.744], [8.8, 5.603, 5.349], [1.813, 5.718, 7.592], [5.887, 7.891, 8.296], [4.104, 1.106, 14.406], [1.07, 4.147, 12.25], [6.698, 9.961, 12.268], [4.932, 5.23, 7.747], [3.539, 5.602, 5.526], [1.592, 9.859, 10.559], [4.101, 3.432, 11.878], [0.9, 5.006, 5.228], [5.24, 9.59, 9.82], [1.642, 8.474, 9.665], [8.04, 7.897, 9.937], [9.476, 5.736, 11.909], [4.967, 3.49, 5.833], [1.839, 7.519, 5.738], [3.137, 1.287, 13.107], [8.409, 1.913, 5.71], [7.998, 6.759, 7.585], [3.024, 1.074, 8.072], [6.261, 5.239, 21.35], [7.373, 3.489, 21.06], [4.82, 10.46, 18.769], [10.094, 10.487, 20.862], [9.542, 9.654, 11.527], [7.703, 1.74, 22.874], [0.633, 3.323, 17.076], [4.894, 1.736, 22.826], [10.093, 3.482, 20.858], [3.597, 10.486, 22.449], [9.631, 8.092, 13.762], [2.125, 10.486, 21.057], [7.374, 10.491, 21.06], [9.956, 6.615, 15.131], [1.009, 1.736, 21.339], [5.926, 3.048, 17.05], [1.011, 8.736, 21.342], [2.452, 8.737, 22.872], [2.452, 1.739, 22.865], [8.849, 3.486, 22.447], [1.011, 5.235, 21.34], [7.434, 1.684, 17.317], [3.427, 3.753, 17.371], [3.069, 6.283, 18.33], [6.262, 8.74, 21.348], [8.119, 1.757, 15.461], [1.254, 6.93, 18.436], [5.86, 4.942, 15.378], [4.845, 10.489, 20.866], [4.759, 7.113, 18.73], [10.022, 3.495, 18.66], [8.848, 10.489, 22.449], [7.705, 5.238, 22.876], [2.035, 1.976, 17.359], [10.146, 1.737, 22.818], [4.895, 5.238, 22.825], [2.123, 6.986, 21.058], [6.258, 1.74, 21.349], [8.305, 4.102, 17.808], [0.915, 1.801, 19.22], [3.597, 6.986, 22.45], [3.595, 3.486, 22.449], [10.325, 0.03, 18.6], [10.092, 6.985, 20.858], [4.895, 8.736, 22.822], [3.744, 8.877, 18.485], [2.452, 5.236, 22.87], [8.567, 5.125, 15.092], [6.139, 1.748, 19.251], [8.851, 6.987, 22.45], [7.705, 8.743, 22.875], [5.764, 5.196, 19.087], [4.859, 3.338, 18.742], [0.592, 5.219, 19.222], [4.844, 6.987, 20.865], [10.147, 5.235, 22.815], [4.844, 3.487, 20.866], [2.124, 3.488, 21.053], [10.147, 8.732, 22.818], [5.899, 7.082, 17.066], [0.778, 8.769, 19.198], [6.279, 8.736, 19.158], [0.958, 0.348, 17.033], [7.224, 8.723, 17.217], [8.437, 7.118, 16.718], [7.373, 6.99, 21.065], [4.328, 3.683, 15.584], [7.28, 5.432, 16.724], [5.271, 2.274, 14.337], [8.78, 9.897, 17.48], [2.851, 4.213, 14.388], [8.964, 1.685, 18.617], [7.192, 7.45, 12.821], [4.695, 10.089, 14.507], [8.342, 1.72, 12.451], [7.275, 3.616, 13.704], [7.186, 9.027, 15.099], [5.86, 8.538, 13.698], [9.132, 0.154, 14.119], [0.977, 6.025, 13.995], [6.137, 0.051, 17.198], [9.213, 7.716, 11.672], [3.605, 1.552, 18.666], [0.646, 6.987, 16.629], [10.277, 1.306, 10.523]]}, "structure_after_r2SCAN": {"cell_angstrom": [10.5, 10.5, 28.0], "elements": "Si O Si Si Si O O O O Si O O Si O O O O O Si O O Si O O Si Si O Si O Si O O O O Si O O Si O Si O O O Si Si O Si Si Si O Si O O O Si O O O O O O O O Si O O O O O Si O O Hf O Hf O O O O O O Hf O O O Hf Hf O Hf O O Hf Hf Hf O O Hf O Hf O O Hf Hf Hf O Hf O O O Hf O O Hf Hf Hf O O O O O O Hf O O Hf O O O O O O O O O O Hf O O Hf Hf O O O O O O O Nd O U Nd O O U O O O", "tags": "0000100111000100000111001101100111011011100001101100001110011011110010002212121222122121222221112111211221222211221221211221112222211111121111111111111111111", "positions_angstrom": [[8.664, 9.329, 6.118], [10.185, 8.838, 6.057], [7.684, 6.596, 5.971], [7.259, 2.282, 8.397], [0.674, 0.361, 11.187], [2.057, 10.131, 6.039], [5.978, 1.662, 7.603], [3.173, 5.926, 12.088], [4.704, 9.16, 12.504], [2.821, 2.378, 8.966], [9.453, 3.037, 5.124], [3.985, 9.291, 7.514], [4.941, 5.082, 6.144], [0.576, 7.69, 10.497], [10.035, 4.465, 7.373], [1.264, 8.725, 8.102], [8.048, 9.364, 7.638], [1.68, 3.224, 8.17], [7.469, 8.053, 8.437], [4.981, 1.156, 11.231], [3.217, 7.837, 9.539], [3.723, 2.054, 11.692], [6.226, 5.941, 5.628], [8.746, 0.332, 5.507], [5.282, 4.393, 9.041], [4.552, 5.118, 11.749], [8.416, 2.32, 7.281], [8.976, 2.057, 10.902], [4.184, 3.217, 9.064], [5.539, 1.998, 6.057], [4.389, 0.881, 5.787], [4.151, 2.364, 15.707], [5.188, 5.421, 10.286], [7.865, 1.635, 9.773], [3.386, 0.126, 6.828], [2.545, 1.95, 10.544], [0.527, 5.052, 9.779], [2.026, 5.938, 5.991], [0.942, 0.65, 12.715], [5.416, 10.112, 11.346], [6.763, 3.756, 8.897], [6.88, 1.986, 5.134], [7.811, 8.13, 5.369], [4.512, 8.522, 8.815], [0.859, 4.606, 8.287], [9.108, 3.724, 10.957], [10.338, 4.775, 11.189], [1.22, 8.806, 6.481], [2.07, 5.261, 13.119], [5.683, 5.225, 12.88], [9.922, 4.499, 5.744], [8.8, 5.603, 5.349], [1.813, 5.718, 7.592], [5.887, 7.891, 8.296], [4.733, 1.754, 14.34], [0.983, 4.33, 12.249], [6.904, 10.044, 12.008], [4.932, 5.23, 7.747], [3.539, 5.602, 5.526], [1.754, 9.961, 10.368], [4.114, 3.583, 11.678], [0.9, 5.006, 5.228], [5.141, 9.546, 9.895], [1.705, 8.501, 9.634], [8.017, 7.945, 9.952], [9.414, 5.952, 11.866], [4.967, 3.49, 5.833], [1.839, 7.519, 5.738], [3.52, 1.622, 13.238], [8.409, 1.913, 5.71], [7.998, 6.759, 7.585], [3.024, 1.074, 8.072], [6.835, 6.479, 20.695], [7.946, 4.73, 20.404], [5.333, 11.788, 18.092], [10.668, 11.727, 20.207], [9.761, 9.888, 11.15], [8.277, 2.98, 22.218], [1.023, 4.598, 16.433], [5.468, 2.977, 22.17], [10.667, 4.722, 20.203], [4.17, 11.727, 21.793], [10.006, 8.502, 13.435], [2.698, 11.726, 20.401], [7.948, 11.732, 20.405], [10.232, 7.159, 14.927], [1.583, 2.976, 20.684], [6.435, 4.376, 16.356], [1.585, 9.977, 20.686], [3.026, 9.978, 22.216], [3.026, 2.979, 22.21], [9.422, 4.727, 21.791], [1.585, 6.476, 20.685], [7.975, 3.025, 16.849], [3.899, 4.931, 16.68], [3.532, 7.546, 17.691], [6.836, 9.981, 20.693], [8.797, 2.857, 15.05], [1.696, 8.125, 17.864], [5.796, 6.484, 15.06], [5.419, 11.73, 20.21], [5.192, 8.45, 18.04], [10.507, 4.662, 18.082], [9.422, 11.729, 21.793], [8.279, 6.478, 22.221], [2.526, 3.3, 16.702], [10.72, 2.978, 22.163], [5.469, 6.478, 22.169], [2.697, 8.227, 20.403], [6.832, 2.98, 20.694], [8.682, 5.093, 17.393], [1.483, 3.037, 18.524], [4.171, 8.226, 21.795], [4.168, 4.727, 21.794], [10.942, 1.212, 17.932], [10.665, 8.226, 20.203], [5.469, 9.976, 22.166], [4.251, 10.208, 17.881], [3.026, 6.477, 22.215], [8.652, 5.827, 14.777], [6.64, 3.074, 18.59], [9.425, 8.227, 21.794], [8.279, 9.983, 22.22], [6.284, 6.486, 18.252], [5.264, 4.584, 18.103], [1.106, 6.38, 18.595], [5.418, 8.227, 20.21], [10.72, 6.475, 22.16], [5.418, 4.727, 20.211], [2.698, 4.729, 20.398], [10.721, 9.972, 22.162], [6.217, 8.611, 16.276], [1.402, 10.02, 18.558], [6.804, 9.908, 18.575], [1.313, 1.716, 16.203], [7.879, 9.817, 16.78], [8.762, 7.911, 16.477], [7.947, 8.23, 20.41], [4.907, 4.702, 14.862], [7.397, 6.422, 16.326], [5.844, 2.908, 13.984], [9.626, 10.75, 16.774], [2.96, 4.41, 14.169], [9.526, 2.732, 18.036], [7.482, 7.754, 13.026], [5.354, 10.754, 14.546], [8.673, 1.833, 12.469], [7.873, 4.041, 13.28], [7.938, 9.99, 14.71], [6.306, 9.073, 13.861], [9.978, 0.937, 14.4], [1.142, 6.32, 13.854], [6.9, 1.246, 16.751], [9.259, 8.05, 11.612], [4.08, 2.877, 18.211], [0.997, 8.173, 16.108], [10.458, 1.606, 10.392]]}, "notes_on_the_results": {"known_limit": "Where our DFT code holds a lanthanide's 4f shell in the core, it uses pslibrary's PAW files with an added f projector. That projector was set by agreement with VASP, so a repeat in VASP isn't wholly independent. "}, "run_times": ["melt and quench of 2 cells with the learned potential PET-MAD, 64 runs (157 atoms): 1,991 to 5,179 s each on 4 vCPUs (AMD EPYC, Intel Xeon).", "r²SCAN relaxation in our DFT code, 126 runs (157 atoms): 367 to 2,082 s each on 16 vCPUs (AMD EPYC, Intel Xeon).", "HSE06 single point in our DFT code, 4 runs (157 atoms): 545 to 947 s each on 16 vCPUs (AMD EPYC)."]}